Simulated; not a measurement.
{"material": "YGa₀.₂₅Lu₀.₇₅O₃/LaAl₀.₇₅Lu₀.₂₅O₃ on YGa₀.₂₅Lu₀.₇₅O₃(001)", "family": "junctions of perovskite oxides", "design": {"substrate": "YGa0.25Lu0.75O3", "face": "001", "first": "YGa0.25Lu0.75O3", "second": "LaAl0.75Lu0.25O3"}, "junction": "YGa₀.₂₅Lu₀.₇₅O₃/LaAl₀.₇₅Lu₀.₂₅O₃ on YGa₀.₂₅Lu₀.₇₅O₃(001)", "structure": "perovskite", "substrate": "YGa₀.₂₅Lu₀.₇₅O₃", "face": "(001)", "method": {"program": "dft", "version": "0.2.0 for most permittivities and relaxations of superlattices", "settings": "PAW at 520 eV. Each layer is relaxed in r²SCAN as a strained bulk crystal. Its band edges are those of a dielectric-dependent hybrid, which is PBE0 with its share of exact exchange set once to the inverse of the layer's electronic permittivity in r²SCAN. r²SCAN adds the shifts from a finer k-mesh and from spin–orbit coupling. The potentials at the atoms of an r²SCAN superlattice line up the two layers, whose middles are held while the interfaces relax, and the barriers are the mean of its two interfaces'."}, "check_against_measurements": {"summary": "The barrier for holes was compared with five measured junctions (Schafranek et al., 2011; Treske et al., 2015; Baniecki et al., 2017; Kim et al., 2019; Hoffmann et al., 2026), which are too few for a verdict. Two of the five are photoemission values that their authors think 0.3 and 0.4 eV too small, and two more junctions were left out since laboratories disagree. Its mean error was 0.58 eV in a value, more than the measured values' mean size of 0.34 eV, and 0.43 eV in a change between two junctions, which beats predicting no change (0.73 eV) only through one of the five. Two barriers calculated as 1.1 eV were measured as 0.16 and 0.30 eV, and one calculated as −0.54 eV as 0.15 eV. HSE06, which hadn't been chosen beforehand, did better on the same five, with 0.37 eV in a value and 0.16 eV in a change. The barrier for electrons did worse than predicting no change, with a mean error of 1.2 eV on six junctions, whose values were derived from valence offsets and gaps, or from tunnelling fits that their authors call underestimates (Kim et al., 2017 and 2019; Cho et al., 2021). Alloys and the gaps are unchecked.", "properties": {"barrier for holes": {"bar": "missed, with too few cases, an error in a change of 0.43 eV, against a bar of 0.35 and 0.73 for predicting no change, and an error in a value of 0.58 eV, against a bar of 0.17", "least_change_taken_as_resolved": "0.75 eV"}}, "failed": {"barrier for electrons": "an error in a change of 0.83 eV, against a bar of 0.13 and 0.27 for predicting no change"}}, "warnings": "An alloy is one small ordered cell, the interfaces are undoped, and the atoms don't vibrate. Whether a layer could be grown, or would relax its strain, separate or take another structure, is untested. Each bulk layer keeps a centre of inversion, so a ferroelectric is calculated unpolarised. The superlattice's free planes can polarise. In five junctions with a titanate, barring their moves in the plane changed the r²SCAN line-up by up to 0.05 eV. Relaxed in the DFT code's r²SCAN, eleven alloys' lattice constants lay from 0.1% below to 0.8% above the interpolated ones, so an alloy's strains can be out by that much. Two B cations in equal amounts are in rock-salt order, whose gap may be far from a random alloy's. The layers share an AO plane at one interface and a BO₂ plane at the other, and the barriers are the mean of the two. Those planes leave no charge even where the cations' valences differ, so any electron gas is left out.", "definitions": "The barrier for electrons is the second layer's conduction edge less the first's, and that for holes is the first's valence edge less the second's. Of the four methods, the last is the result, and the only one that the check against measurements speaks of. The substrate only sets the lattice in the plane. Strain is positive under tension, against a lattice that in an alloy is interpolated linearly between calculated ones.", "barriers_from_the_first_layer_into_the_second_eV": {"r²SCAN": {"electrons": -0.096, "holes": 0.341}, "HSE06": {"electrons": 0.026, "holes": 0.155}, "dielectric-dependent hybrid": {"electrons": 0.019, "holes": 0.091}, "that hybrid with spin–orbit coupling": {"electrons": 0.025, "holes": 0.151}}, "calculated_alignment": "between straddling and staggered, as one barrier is under 0.1 eV", "layers": [{"material": "YGa₀.₂₅Lu₀.₇₅O₃", "is_an_ordered_model_of_an_alloy": true, "strains_along_the_cell_vectors_in_the_plane_percent": [0.0, 0.0], "principal_strains_in_the_plane_percent": [0.0, 0.0], "strain_along_the_growth_percent": 1.3, "mean_bonds_A": {"Ga–O": 2.047, "Lu–O": 2.199}, "warning": "The spin–orbit shift of a valence edge with Lu 4f in it is r²SCAN's, and is too large. In LaLuO₃ the DFT code gives 0.21 eV in r²SCAN, and 0.04 eV in the hybrid itself.", "mean_B_O_B_angles_degrees": {"in the plane": 139.0, "across the plane": 133.4}, "electronic_permittivity_r2scan": 4.18, "share_of_exact_exchange": 0.239, "orbitals_of_the_edges_r2scan": {"valence": {"O 2p": 0.669, "Lu 5p": 0.008, "Lu 4f": 0.3, "Y 4d": 0.02}, "conduction": {"O 2s": 0.226, "O 2p": 0.065, "Ga 4s": 0.153, "Lu 5s": 0.008, "Lu 6s": 0.124, "Lu 5d": 0.071, "Y 4s": 0.011, "Y 5s": 0.239, "Y 4d": 0.102}}, "gap_eV": {"r²SCAN": 4.233, "HSE06": 5.493, "dielectric-dependent hybrid": 6.11, "that hybrid with spin–orbit coupling": 5.91}, "structure_before_relaxing_A": {"symbols": ["O", "O", "O", "O", "O", "O", "O", "O", "O", "O", "O", "O", "Ga", "Lu", "Lu", "Lu", "Y", "Y", "Y", "Y"], "cell": [[5.659, 0.0, 0.0], [0.0, 5.659, 0.0], [0.0, 0.0, 8.003]], "positions": [[1.273275, 1.556225, -0.200076], [4.102775, 1.273275, 0.200076], [1.556225, 4.385725, -0.200076], [4.385725, 4.102775, 0.200076], [0.282949, 0.0, 2.00075], [2.546551, 2.8295, 2.00075], [1.273275, 1.556225, 4.201576], [4.102775, 1.273275, 3.801424], [1.556225, 4.385725, 4.201576], [4.385725, 4.102775, 3.801424], [-0.282949, 0.0, 6.00225], [3.112449, 2.8295, 6.00225], [0.0, 0.0, 0.0], [2.8295, 2.8295, 0.0], [0.0, 0.0, 4.0015], [2.8295, 2.8295, 4.0015], [2.8295, 0.0, 2.00075], [0.0, 2.8295, 2.00075], [2.8295, 0.0, 6.00225], [0.0, 2.8295, 6.00225]]}, "structure_after_relaxing_A": {"symbols": ["O", "O", "O", "O", "O", "O", "O", "O", "O", "O", "O", "O", "Ga", "Lu", "Lu", "Lu", "Y", "Y", "Y", "Y"], "cell": [[5.659, 0.0, 0.0], [0.0, 5.659, 0.0], [0.100397, -0.13967, 8.107273]], "positions": [[1.11529, 1.536976, 7.635714], [4.042245, 1.049694, 0.512414], [1.717152, 4.469636, 7.594858], [4.644107, 3.982354, 0.471559], [0.812998, 0.325137, 1.94343], [2.066136, 3.180288, 2.022987], [1.146561, 1.662846, 4.771818], [3.956579, 1.014338, 3.368397], [1.802818, 4.504992, 4.738876], [4.612836, 3.856483, 3.335454], [4.946399, -0.464807, 6.163843], [3.693261, 2.339042, 6.084285], [-0.0, -0.0, 0.0], [2.8295, 2.8295, 0.0], [0.050199, -0.069835, 4.053636], [2.879699, 2.759665, 4.053636], [2.986971, -0.331762, 1.95049], [-0.058001, 2.46302, 1.891776], [2.772426, 0.192092, 6.156783], [0.158398, 3.05631, 6.215497]]}}, {"material": "LaAl₀.₇₅Lu₀.₂₅O₃", "is_an_ordered_model_of_an_alloy": true, "strains_along_the_cell_vectors_in_the_plane_percent": [2.87, 2.87], "principal_strains_in_the_plane_percent": [2.87, 2.87], "strain_along_the_growth_percent": -1.34, "mean_bonds_A": {"Al–O": 1.959, "Lu–O": 2.162}, "warning": "The spin–orbit shift of a valence edge with Lu 4f in it is r²SCAN's, and is too large. In LaLuO₃ the DFT code gives 0.21 eV in r²SCAN, and 0.04 eV in the hybrid itself.", "mean_B_O_B_angles_degrees": {"in the plane": 159.4, "across the plane": 157.2}, "electronic_permittivity_r2scan": 4.39, "share_of_exact_exchange": 0.228, "orbitals_of_the_edges_r2scan": {"valence": {"O 2p": 0.832, "Lu 4f": 0.148, "La 5p": 0.007}, "conduction": {"O 2s": 0.028, "O 2p": 0.058, "Lu 5d": 0.006, "La 5d": 0.579, "La 4f": 0.326}}, "gap_eV": {"r²SCAN": 4.477, "HSE06": 5.674, "dielectric-dependent hybrid": 6.219, "that hybrid with spin–orbit coupling": 6.086}, "structure_before_relaxing_A": {"symbols": ["O", "O", "O", "O", "O", "O", "O", "O", "O", "O", "O", "O", "Al", "Al", "Al", "Lu", "La", "La", "La", "La"], "cell": [[5.659, 0.0, 0.0], [0.0, 5.659, 0.0], [0.0, 0.0, 7.647948]], "positions": [[1.273275, 1.556225, -0.191213], [4.102775, 1.273275, 0.191213], [1.556225, 4.385725, -0.191213], [4.385725, 4.102775, 0.191213], [0.282929, 0.0, 1.911987], [2.546571, 2.8295, 1.911987], [1.273275, 1.556225, 4.015187], [4.102775, 1.273275, 3.632761], [1.556225, 4.385725, 4.015187], [4.385725, 4.102775, 3.632761], [-0.282929, 0.0, 5.735961], [3.112429, 2.8295, 5.735961], [0.0, 0.0, 0.0], [2.8295, 2.8295, 0.0], [0.0, 0.0, 3.823974], [2.8295, 2.8295, 3.823974], [2.8295, 0.0, 1.911987], [0.0, 2.8295, 1.911987], [2.8295, 0.0, 5.735961], [0.0, 2.8295, 5.735961]]}, "structure_after_relaxing_A": {"symbols": ["O", "O", "O", "O", "O", "O", "O", "O", "O", "O", "O", "O", "Al", "Al", "Al", "Lu", "La", "La", "La", "La"], "cell": [[5.659, 0.0, 0.0], [0.0, 5.659, 0.0], [0.026871, 0.031823, 7.674535]], "positions": [[1.422218, 1.453247, 7.401859], [4.24052, 1.38255, 0.257491], [1.445351, 4.308273, 7.417044], [4.263653, 4.237576, 0.272676], [0.386349, 0.086278, 1.87309], [2.452651, 2.86224, 1.758111], [1.054429, 1.616412, 4.081357], [4.086952, 1.066161, 3.579245], [1.598919, 4.624662, 4.09529], [4.631442, 4.074411, 3.593178], [5.299522, -0.054455, 5.801445], [3.23322, 2.828583, 5.916424], [0.0, -0.0, -0.0], [2.8295, 2.8295, -0.0], [0.013435, 0.015911, 3.837267], [2.842935, 2.845411, 3.837267], [2.831176, -0.067393, 1.839299], [0.004886, 2.705355, 1.85028], [2.854695, 0.099216, 5.835236], [0.021985, 2.985468, 5.824255]]}}], "superlattice": {"thicknesses_A": {"LaAl₀.₇₅Lu₀.₂₅O₃": 21.1, "YGa₀.₂₅Lu₀.₇₅O₃": 26.3}, "atoms_held": [1, 3, 6, 8, 11, 14, 17, 20, 23, 26, 29, 31, 34, 36, 39, 42, 45, 48, 51, 53, 56, 59, 63, 66, 70, 73, 76, 79, 82, 85, 89, 92, 95, 98, 102, 105, 108, 111, 115, 118], "structure_before_relaxing_A": {"symbols": ["O", "O", "O", "O", "O", "O", "O", "O", "O", "O", "O", "O", "O", "O", "O", "O", "O", "O", "O", "O", "O", "O", "O", "O", "O", "O", "O", "O", "O", "O", "O", "O", "O", "Al", "Al", "Al", "Al", "Al", "Al", "Al", "Al", "Lu", "Lu", "Lu", "La", "La", "La", "La", "La", "La", "La", "La", "La", "La", "La", "O", "O", "O", "O", "O", "O", "O", "O", "O", "O", "O", "O", "O", "O", "O", "O", "O", "O", "O", "O", "O", "O", "O", "O", "O", "O", "O", "O", "O", "O", "O", "O", "O", "O", "O", "O", "O", "O", "O", "Ga", "Ga", "Ga", "Lu", "Lu", "Lu", "Lu", "Lu", "Lu", "Lu", "Lu", "Lu", "Lu", "Y", "Y", "Y", "Y", "Y", "Y", "Y", "Y", "Y", "Y", "Y", "Y", "Y"], "cell": [[5.659, 0.0, 0.0], [0.0, 5.659, 0.0], [0.400186, -0.366414, 47.453608]], "positions": [[1.795533, 1.05501, 47.180933], [1.422218, 1.453247, 7.401859], [1.449089, 1.48507, 15.076394], [4.267391, 1.414373, 7.932026], [4.294262, 1.446196, 15.606561], [1.818666, 3.910036, 47.196118], [1.445351, 4.308273, 7.417044], [1.472222, 4.340096, 15.091579], [4.290524, 4.269399, 7.947211], [4.317395, 4.301222, 15.621746], [0.386349, 0.086278, 1.87309], [0.41322, 0.118101, 9.547625], [0.440091, 0.149924, 17.22216], [2.452651, 2.86224, 1.758111], [2.479522, 2.894063, 9.432646], [2.506393, 2.925886, 17.107181], [1.054429, 1.616412, 4.081357], [1.0813, 1.648235, 11.755892], [1.108171, 1.680058, 19.430427], [4.086952, 1.066161, 3.579245], [4.113823, 1.097984, 11.25378], [4.140694, 1.129807, 18.928315], [1.598919, 4.624662, 4.09529], [1.62579, 4.656485, 11.769825], [1.652661, 4.688308, 19.44436], [4.631442, 4.074411, 3.593178], [4.658313, 4.106234, 11.267713], [4.685184, 4.138057, 18.942248], [5.299522, 5.604545, 5.801445], [5.326393, -0.022632, 13.47598], [3.23322, 2.828583, 5.916424], [3.260091, 2.860406, 13.590959], [3.286962, 2.892229, 21.265494], [0.0, 0.0, 0.0], [5.685871, 0.031823, 7.674535], [5.712742, 0.063646, 15.34907], [2.856371, 2.861323, 7.674535], [2.883242, 2.893146, 15.34907], [5.672435, 0.015911, 3.837267], [5.699306, 0.047734, 11.511802], [5.726177, 0.079557, 19.186337], [2.842935, 2.845411, 3.837267], [2.869806, 2.877234, 11.511802], [2.896677, 2.909057, 19.186337], [2.831176, 5.591607, 1.839299], [2.858047, -0.03557, 9.513834], [2.884918, -0.003747, 17.188369], [5.663886, 2.705355, 1.85028], [5.690757, 2.737178, 9.524815], [5.717628, 2.769001, 17.19935], [2.854695, 0.099216, 5.835236], [2.881566, 0.131039, 13.509771], [5.680985, 2.985468, 5.824255], [5.707856, 3.017291, 13.49879], [5.734727, 3.049114, 21.173325], [1.113887, 1.729242, 22.660231], [1.214284, 1.589572, 30.767504], [1.314681, 1.449902, 38.874777], [4.141239, 1.10229, 23.644204], [4.241636, 0.96262, 31.751477], [4.342033, 0.82295, 39.85875], [4.042245, 1.049694, 0.512414], [1.715749, 4.661902, 22.619375], [1.816146, 4.522232, 30.726648], [1.916543, 4.382562, 38.833921], [4.743101, 4.03495, 23.603349], [4.843498, 3.89528, 31.710622], [4.943895, 3.75561, 39.817895], [4.644107, 3.982354, 0.471559], [0.911992, 0.377733, 25.07522], [1.012389, 0.238063, 33.182493], [1.112786, 0.098393, 41.289766], [2.16513, 3.232884, 25.154777], [2.265527, 3.093214, 33.26205], [2.365924, 2.953544, 41.369323], [1.245555, 1.715442, 27.903608], [1.345952, 1.575772, 36.010881], [1.446349, 1.436102, 44.118154], [4.055573, 1.066934, 26.500187], [4.15597, 0.927264, 34.60746], [4.256367, 0.787594, 42.714733], [1.901812, 4.557588, 27.870666], [2.002209, 4.417918, 35.977939], [2.102606, 4.278248, 44.085212], [4.71183, 3.909079, 26.467244], [4.812227, 3.769409, 34.574517], [4.912624, 3.629739, 42.68179], [4.944996, 5.386459, 21.18836], [5.045393, 5.246789, 29.295633], [5.14579, 5.107119, 37.402906], [5.246187, 4.967449, 45.510179], [3.792255, 2.391638, 29.216075], [3.892652, 2.251968, 37.323348], [3.993049, 2.112298, 45.430621], [5.757994, 0.052596, 23.13179], [5.858391, -0.087074, 31.239063], [5.958788, -0.226744, 39.346336], [2.928494, 2.882096, 23.13179], [3.028891, 2.742426, 31.239063], [3.129288, 2.602756, 39.346336], [2.8295, 2.8295, 0.0], [5.808193, -0.017239, 27.185426], [5.90859, -0.156909, 35.292699], [6.008987, -0.296579, 43.399972], [2.978693, 2.812261, 27.185426], [3.07909, 2.672591, 35.292699], [3.179487, 2.532921, 43.399972], [3.085965, 5.379834, 25.08228], [3.186362, 5.240164, 33.189553], [3.286759, 5.100494, 41.296826], [5.699993, 2.515616, 25.023566], [5.80039, 2.375946, 33.130839], [5.900787, 2.236276, 41.238112], [2.771023, 0.384358, 21.1813], [2.87142, 0.244688, 29.288573], [2.971817, 0.105018, 37.395846], [3.072214, -0.034652, 45.503119], [0.257392, 3.108906, 29.347287], [0.357789, 2.969236, 37.45456], [0.458186, 2.829566, 45.561833]]}, "structure_after_relaxing_A": {"symbols": ["O", "O", "O", "O", "O", "O", "O", "O", "O", "O", "O", "O", "O", "O", "O", "O", "O", "O", "O", "O", "O", "O", "O", "O", "O", "O", "O", "O", "O", "O", "O", "O", "O", "Al", "Al", "Al", "Al", "Al", "Al", "Al", "Al", "Lu", "Lu", "Lu", "La", "La", "La", "La", "La", "La", "La", "La", "La", "La", "La", "O", "O", "O", "O", "O", "O", "O", "O", "O", "O", "O", "O", "O", "O", "O", "O", "O", "O", "O", "O", "O", "O", "O", "O", "O", "O", "O", "O", "O", "O", "O", "O", "O", "O", "O", "O", "O", "O", "O", "Ga", "Ga", "Ga", "Lu", "Lu", "Lu", "Lu", "Lu", "Lu", "Lu", "Lu", "Lu", "Lu", "Y", "Y", "Y", "Y", "Y", "Y", "Y", "Y", "Y", "Y", "Y", "Y", "Y"], "cell": [[5.659, 0.0, 0.0], [0.0, 5.659, 0.0], [0.400186, -0.366414, 47.453608]], "positions": [[1.438189, 1.238017, 46.923153], [1.422218, 1.453247, 7.401859], [1.443429, 1.487306, 15.070133], [4.267391, 1.414373, 7.932026], [4.285481, 1.429166, 15.600494], [1.928302, 4.247506, 46.905669], [1.445351, 4.308273, 7.417044], [1.478169, 4.341091, 15.078393], [4.290524, 4.269399, 7.947211], [4.328535, 4.285192, 15.615934], [0.479262, 0.138368, 1.838378], [0.41322, 0.118101, 9.547625], [0.467667, 0.148419, 17.221662], [2.321952, 2.984776, 1.828482], [2.479522, 2.894063, 9.432646], [2.485753, 2.929906, 17.105958], [1.103642, 1.551388, 4.14732], [1.0813, 1.648235, 11.755892], [1.138152, 1.643579, 19.491728], [4.131697, 1.084176, 3.562048], [4.113823, 1.097984, 11.25378], [4.142536, 1.144794, 18.833236], [1.560181, 4.570548, 4.180964], [1.62579, 4.656485, 11.769825], [1.6556, 4.712118, 19.560293], [4.60255, 4.093454, 3.579996], [4.658313, 4.106234, 11.267713], [4.683258, 4.140443, 18.86247], [5.277792, 5.598592, 5.814023], [5.326393, -0.022632, 13.47598], [3.24867, 2.82737, 5.930385], [3.260091, 2.860406, 13.590959], [3.44487, 2.557593, 21.188429], [-0.086305, 0.006591, -0.125183], [5.685871, 0.031823, 7.674535], [5.720477, 0.0519, 15.345043], [2.856371, 2.861323, 7.674535], [2.871952, 2.89615, 15.346166], [5.682434, -0.010191, 3.875505], [5.699306, 0.047734, 11.511802], [5.687409, 0.09344, 19.183155], [2.843427, 2.821379, 3.867752], [2.869806, 2.877234, 11.511802], [2.897722, 2.945745, 19.181036], [2.837642, 5.49942, 1.901997], [2.858047, -0.03557, 9.513834], [2.895248, 0.002416, 17.17295], [5.647136, 2.569786, 1.881142], [5.690757, 2.737178, 9.524815], [5.700324, 2.741979, 17.178678], [2.845879, 0.089671, 5.855052], [2.881566, 0.131039, 13.509771], [5.688326, 2.982105, 5.8346], [5.707856, 3.017291, 13.49879], [5.746027, 3.192282, 21.142991], [1.158359, 1.69721, 22.687457], [1.214284, 1.589572, 30.767504], [1.310633, 1.451465, 38.861873], [4.204143, 1.147907, 23.654839], [4.241636, 0.96262, 31.751477], [4.332214, 0.816116, 39.81136], [4.049238, 1.072305, 0.292779], [1.797154, 4.698782, 22.598783], [1.816146, 4.522232, 30.726648], [1.918627, 4.383758, 38.821517], [4.748112, 4.073045, 23.574889], [4.843498, 3.89528, 31.710622], [4.942325, 3.749744, 39.78737], [4.624532, 4.050336, 0.276008], [0.953188, 0.397205, 25.095387], [1.012389, 0.238063, 33.182493], [1.118673, 0.096985, 41.251356], [2.118494, 3.277099, 25.196925], [2.265527, 3.093214, 33.26205], [2.350399, 2.961496, 41.329259], [1.25046, 1.718517, 27.915511], [1.345952, 1.575772, 36.010881], [1.488401, 1.404187, 44.079248], [4.090434, 1.119297, 26.474075], [4.15597, 0.927264, 34.60746], [4.281838, 0.799875, 42.627532], [1.880245, 4.551334, 27.912603], [2.002209, 4.417918, 35.977939], [2.086434, 4.243661, 44.068841], [4.669912, 3.960802, 26.435797], [4.812227, 3.769409, 34.574517], [4.91349, 3.636856, 42.631078], [5.076926, 5.572246, 21.131784], [5.038603, 5.250945, 29.295215], [5.14579, 5.107119, 37.402906], [5.267112, 4.995529, 45.462424], [3.795984, 2.39735, 29.217258], [3.892652, 2.251968, 37.323348], [4.045628, 2.097184, 45.286871], [5.828101, 0.064301, 23.130432], [5.858391, -0.087074, 31.239063], [5.955891, -0.22977, 39.320544], [2.884499, 2.865983, 23.218474], [3.028891, 2.742426, 31.239063], [3.126043, 2.601525, 39.325132], [2.876012, 2.893866, -0.210465], [5.821374, -0.008231, 27.182123], [5.90859, -0.156909, 35.292699], [6.004689, -0.298227, 43.361793], [2.968847, 2.830669, 27.194913], [3.07909, 2.672591, 35.292699], [3.183599, 2.528322, 43.323388], [3.131262, 5.401916, 25.060405], [3.186362, 5.240164, 33.189553], [3.286429, 5.101309, 41.245529], [5.669591, 2.517272, 25.03796], [5.80039, 2.375946, 33.130839], [5.895703, 2.225764, 41.19763], [2.837136, 0.34629, 21.073493], [2.869872, 0.250061, 29.300883], [2.971817, 0.105018, 37.395846], [3.04666, -0.023316, 45.464135], [0.262553, 3.118401, 29.355855], [0.357789, 2.969236, 37.45456], [0.482025, 2.831628, 45.491492]]}}, "run_times": ["r²SCAN relaxation of a strained layer in the DFT code, 4 runs (20 atoms): 75 to 142 s each on 16 vCPUs (AMD EPYC).", "r²SCAN bands and permittivity of a strained layer in the DFT code, 2 runs (20 atoms): 156 to 172 s each on 16 vCPUs (AMD EPYC).", "r²SCAN, HSE06, dielectric-dependent hybrid and spin–orbit levels of a strained layer in the DFT code, 2 runs (20 atoms): 246 to 427 s each on 16 vCPUs (AMD EPYC, Intel Xeon).", "r²SCAN relaxation of the superlattice (120 atoms): 271 s on 16 vCPUs (AMD EPYC)."]}